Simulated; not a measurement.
{"formula": "VMnAl2", "space_group": "F-43m", "property": "band gap", "method": {"name": "HSE06, without phonons or spin–orbit coupling", "program": "dft", "known_error": "In our tests HSE06 closed several narrow gaps, of up to 0.3 eV, and an optical one of 0.75 eV. A zero can also be false where the real crystal has a lower symmetry."}, "notes": ["The remaining notes are on the crystal's structure and ground state.", "r²SCAN can give a metal moments that are too large, or that the real one lacks, and can choose the wrong order."], "structure": {"cell": {"a": 6.058}, "sites": [["V", "4a", 0, 0, 0], ["Mn", "4c", 0.25, 0.25, 0.25], ["Al", "4b", 0.5, 0.5, 0.5], ["Al", "4d", 0.75, 0.75, 0.75]], "relaxed_in": "r²SCAN", "starting_structure": "a calculated one from the Open Quantum Materials Database"}, "values": {"band_gap_eV": 0.0}, "ground_state": {"method": "r²SCAN", "program": "dft", "energy_above_hull_meV_per_atom": 59, "band_gap_eV": 0.0, "magnetic_order": "ferrimagnetic"}, "notes_on_the_results": {"notes": ["It isn't counted as a half-metal in HSE06: the minority spin has a gap of 0.82 eV, but the Fermi level lies at or beyond its lower edge."]}, "run_times": {"this_property": ["HSE06 single point with band energies (4 atoms, 7×7×7 k-mesh, bands at 5 k-points, spin-polarised): 21 s on 16 vCPUs (AMD EPYC).", "HSE06 single point (4 atoms, 7×7×7 k-mesh, spin-polarised): 14 s on 16 vCPUs (AMD EPYC).", "Together these used 9.3 vCPU-minutes."]}}